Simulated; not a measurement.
{"formula": "Nb3Rh2Ir", "space_group": "P4/mmm", "property": "electric field gradients and quadrupole couplings", "method": {"name": "r²SCAN", "program": "dft", "known_error": "These runs use's own PAW data, which differ from the ground state's."}, "notes": ["The gradients are for atoms at rest. Vzz is the tensor's principal value of largest size. A coupling is the size of eQVzz/h, for the isotope's tabulated quadrupole moment Q (Stone, IAEA, INDC(NDS)-0833, 2021). A site's number counts its element's sites in the structure's order.", "Spin–orbit coupling is left out, which can move the gradients at and beside Ir. In our tests it moved some heavy elements' by next to nothing, and Bi's in Bi₂Se₃ by over half."], "caution": "Some of these results are doubtful; see the notes after them.", "values": {"sites": {"Nb1": {"Vzz_1e21_V_per_m2": -1.5, "asymmetry": 0.0, "isotope": "93Nb", "quadrupole_coupling_size_MHz": 11.6, "highest_NQR_line_MHz": 1.94}, "Nb2": {"Vzz_1e21_V_per_m2": -1.1, "asymmetry": 0.0, "isotope": "93Nb", "quadrupole_coupling_size_MHz": 8.5, "highest_NQR_line_MHz": 1.42}, "Rh": {"Vzz_1e21_V_per_m2": 4.13, "asymmetry": 0.0}, "Ir": {"Vzz_1e21_V_per_m2": 4.99, "asymmetry": 0.0, "Vzz_axis": "along c", "isotope": "191Ir", "quadrupole_coupling_size_MHz": 98.4, "highest_NQR_line_MHz": 49.2}}}, "structure": {"cell": {"a": 2.853, "c": 11.571}, "sites": [["Nb", "1a", 0, 0, 0], ["Nb", "2g", 0, 0, 0.3331], ["Rh", "2h", 0.5, 0.5, 0.1652], ["Ir", "1d", 0.5, 0.5, 0.5]], "relaxed_in": "r²SCAN", "starting_structure": "a calculated one from the Alexandria database"}, "ground_state": {"method": "r²SCAN", "program": "dft", "energy_above_hull_meV_per_atom": 41, "magnetic_order": "none"}, "notes_on_the_results": {"notes": ["By Löwdin's projections in the DFT code, Ir's d orbitals hold 7.89 electrons, and dxy + dx²−y² − (dxz + dyz)/2 − dz² is +0.02, with z along the axis of Vzz. These counts move charge from anions to cations, so they compare only between sites with like neighbours, and to about 0.03 electron. A positive imbalance makes Vzz more positive, but uneven p orbitals, which aren't counted, often outweigh it.", "The gradient at Ir is less sure than the known error says.", "At Nb1, Nb2 and Rh, a coarser mesh of k-points may change the gradient by up to a quarter, or by 0.04 × 10²¹ V/m² where it is small."]}, "run_times": {"this_property": ["r²SCAN single point with electric field gradients (6 atoms, 4,000 k-points): 62 s on 4 vCPUs (Intel Xeon).", "r²SCAN single point with electric field gradients on a coarser k-mesh as a check (6 atoms, 1,936 k-points): 44 s on 4 vCPUs (Intel Xeon).", "r²SCAN single point (6 atoms, 864 k-points): 14 s on 4 vCPUs (AMD EPYC).", "Together these used 8.0 vCPU-minutes."]}}